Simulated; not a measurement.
{"material": "Zr(0001) on CoSi(001) (FeSi structure)", "family": "metal films on ceramics with which they would react", "design": {"metal": "Zr(0001)", "substrate": "CoSi(001)"}, "interface": "Zr(0001) on CoSi(001) (FeSi structure)", "metal_structure": "hcp", "model": "A clean film on a clean face, at 0 K. It is strained to a common cell with at least six of its atoms to a layer, and never to a smaller one or a multiple of that, even where the two lattices match, so it usually meets the face at many different sites. The work of adhesion is the work to part them, or twice the metal's surface energy if that is less. The contact angle follows from it by the Young–Dupré equation.", "method": "r²SCAN+rVV10 with PAW at 450 eV, in the DFT code. The learned potential PET-MAD searched for the face's reconstruction and the film's placing, and DFT relaxed the lowest that it found, with the ceramic's lower half held and the film's outer layers rigid. There is no dipole correction. Each material's crystal and surface energy, and an insulator's band edges, were calculated once beforehand, and aren't among this design's timed runs.", "check_against_measurements": {"summary": "This method failed its check. On 45 pairs that would react, changes in the work of adhesion were 1.3 J/m² from those of liquid drops, mostly read at second hand, where 0.45 was allowed and predicting none gives 0.94. Under half of the large changes had the right sign. The drops' works were divided by 0.78, for temperature. A real drop lies on the products of its reaction, while this film lies on the unreacted crystal. The angle was not scored, and the height and any barrier are unchecked.", "properties": {}}, "caution": "Some of these results are doubtful; see the notes after them.", "work_of_adhesion_J_per_m2": 3.9, "work_to_part_J_per_m2": 4.11, "work_to_part_before_sides_relax_J_per_m2": 4.74, "work_to_part_by_PET_MAD_J_per_m2": 3.82, "given_back_as_sides_relax_J_per_m2": {"film": 0.43, "ceramic": 0.2}, "contact_angle_degrees": 0, "metal_surface_energy_J_per_m2": 1.95, "ceramic_surface_energy_mean_of_both_faces_J_per_m2": 2.4, "first_layer_above_highest_ceramic_atom_angstrom": 1.91, "first_layer_to_nearest_ceramic_atom": {"Zr–Co": {"least_angstrom": 2.48, "mean_angstrom": 2.69, "film_atoms": 12, "film_atoms_near_the_least": 9, "near_means_within_angstrom": 0.35}, "Zr–Si": {"least_angstrom": 2.63, "mean_angstrom": 2.76, "film_atoms": 12, "film_atoms_near_the_least": 11, "near_means_within_angstrom": 0.35}}, "in_the_top_angstrom_of_a_cell_of_the_bare_face": "2 Si and 2 Co", "area_angstrom2": 114.9, "film_principal_strains": [0.064, -0.0064], "angle_as_laid_between_film_shortest_in_plane_bond_and_face_shortest_repeat_degrees": 0.0, "k_mesh": [3, 2, 1], "crystals": ["CoSi is indexed in P213, with a = 4.376 Å, as DFT relaxed it. It started from the Crystallography Open Database's entry 1010036, which PET-MAD relaxed first."], "structure_relaxed_by_PET_MAD": {"cell_angstrom": [[4.376, 8.751, 0.0], [-8.751, 8.751, 0.0], [0.0, 0.0, 28.029]], "elements": ["Co", "Co", "Co", "Co", "Co", "Co", "Si", "Si", "Si", "Si", "Si", "Si", "Si", "Si", "Si", "Si", "Si", "Si", "Co", "Co", "Co", "Co", "Co", "Co", "Co", "Co", "Co", "Co", "Co", "Co", "Si", "Si", "Si", "Si", "Si", "Si", "Si", "Si", "Si", "Si", "Si", "Si", "Co", "Co", "Co", "Co", "Co", "Co", "Co", "Co", "Co", "Co", "Co", "Co", "Si", "Si", "Si", "Si", "Si", "Si", "Si", "Si", "Si", "Si", "Si", "Si", "Co", "Co", "Co", "Co", "Co", "Co", "Co", "Co", "Co", "Co", "Co", "Co", "Si", "Si", "Si", "Si", "Si", "Si", "Si", "Si", "Si", "Si", "Si", "Si", "Co", "Co", "Co", "Co", "Co", "Co", "Zr", "Zr", "Zr", "Zr", "Zr", "Zr", "Zr", "Zr", "Zr", "Zr", "Zr", "Zr", "Zr", "Zr", "Zr", "Zr", "Zr", "Zr", "Zr", "Zr", "Zr", "Zr", "Zr", "Zr", "Zr", "Zr", "Zr", "Zr", "Zr", "Zr", "Zr", "Zr", "Zr", "Zr", "Zr", "Zr", "Zr", "Zr", "Zr", "Zr", "Zr", "Zr", "Zr", "Zr", "Zr", "Zr", "Zr", "Zr"], "positions_angstrom": [[-0.494, 6.984, 5.547], [-0.494, 11.359, 5.547], [-4.87, 6.984, 5.547], [-4.87, 11.359, 5.547], [-4.87, 15.735, 5.547], [-0.494, 2.608, 5.547], [-2.69, 6.176, 5.5], [-2.69, 10.552, 5.5], [-2.69, 14.927, 5.5], [-7.066, 10.552, 5.5], [1.685, 6.176, 5.5], [1.685, 10.552, 5.5], [-0.43, 4.792, 6.126], [-0.43, 9.167, 6.126], [-0.43, 13.543, 6.126], [-4.805, 9.167, 6.126], [-4.805, 13.543, 6.126], [3.946, 9.167, 6.126], [-2.654, 8.328, 6.346], [-2.654, 12.703, 6.346], [-7.03, 8.328, 6.346], [1.721, 3.952, 6.346], [1.721, 8.328, 6.346], [-2.654, 3.952, 6.346], [-1.749, 6.091, 7.622], [-1.749, 10.467, 7.622], [-1.749, 14.842, 7.622], [-6.125, 10.467, 7.622], [2.627, 6.091, 7.622], [2.627, 10.467, 7.622], [-3.975, 6.967, 7.635], [-3.975, 11.342, 7.635], [-3.975, 15.718, 7.635], [0.401, 2.591, 7.635], [0.401, 6.967, 7.635], [0.401, 11.342, 7.635], [-1.778, 8.342, 8.458], [-1.778, 12.717, 8.458], [-6.154, 8.342, 8.458], [-6.154, 12.717, 8.458], [2.598, 8.342, 8.458], [-1.778, 3.966, 8.458], [-3.92, 4.831, 8.503], [-3.92, 9.207, 8.503], [-3.92, 13.583, 8.503], [-8.296, 9.207, 8.503], [0.456, 4.831, 8.503], [0.456, 9.207, 8.503], [-0.459, 7.02, 9.764], [-0.468, 11.416, 9.773], [-4.844, 7.005, 9.777], [-4.839, 11.399, 9.767], [-4.84, 15.793, 9.773], [-0.458, 2.632, 9.774], [-2.592, 6.127, 9.832], [-2.622, 10.541, 9.814], [-2.614, 14.884, 9.869], [-6.966, 10.501, 9.843], [1.764, 6.163, 9.811], [1.769, 10.51, 9.848], [-0.393, 4.781, 10.637], [-0.428, 9.161, 10.612], [-4.776, 4.762, 10.692], [-4.773, 9.156, 10.646], [-4.794, 13.541, 10.63], [-0.39, 0.38, 10.698], [-2.637, 8.268, 10.658], [-2.669, 12.657, 10.714], [-7.02, 8.252, 10.718], [1.747, 3.897, 10.67], [1.715, 8.286, 10.7], [-2.639, 3.883, 10.686], [-1.688, 6.087, 11.966], [-1.749, 10.482, 11.887], [-6.091, 6.054, 12.016], [-6.055, 10.462, 11.985], [2.641, 6.125, 11.895], [-1.71, 1.696, 11.972], [-3.928, 6.918, 11.992], [-3.936, 11.362, 12.211], [-4.027, 15.819, 12.265], [0.455, 2.559, 12.019], [0.436, 6.994, 12.151], [0.324, 11.433, 12.163], [-1.734, 8.248, 12.826], [-1.888, 12.678, 12.966], [-6.035, 8.227, 12.817], [-6.09, 12.633, 12.832], [2.498, 8.352, 12.952], [-1.644, 3.86, 12.771], [-3.783, 4.81, 12.925], [-3.864, 9.179, 12.813], [-3.992, 13.651, 12.807], [-8.166, 9.231, 12.954], [0.507, 4.826, 12.804], [0.366, 9.273, 12.778], [-8.108, 24.865, 14.691], [-5.848, 22.814, 14.964], [-3.67, 20.612, 14.754], [-10.11, 27.186, 15.005], [-9.221, 21.928, 15.201], [-7.143, 19.676, 14.682], [-4.892, 17.663, 15.228], [-11.508, 24.168, 14.898], [-6.239, 27.76, 14.68], [-4.074, 25.488, 14.957], [-1.769, 23.468, 14.591], [-8.482, 29.969, 15.055], [-7.96, 27.942, 17.355], [-6.071, 25.429, 17.28], [-3.802, 22.977, 17.266], [-10.674, 29.184, 17.391], [-9.418, 25.01, 17.375], [-7.406, 22.549, 17.524], [-5.397, 20.132, 17.304], [-12.003, 26.218, 17.522], [-10.946, 22.153, 17.504], [-8.89, 19.526, 17.293], [-2.434, 25.893, 17.515], [-9.207, 32.148, 17.344], [-6.828, 27.036, 19.96], [-5.005, 24.119, 19.96], [-3.182, 21.202, 19.96], [-10.11, 27.036, 19.96], [-8.286, 24.119, 19.96], [-6.463, 21.202, 19.96], [-4.64, 18.284, 19.96], [-11.568, 24.119, 19.96], [-5.369, 29.953, 19.96], [-3.546, 27.036, 19.96], [-1.723, 24.119, 19.96], [-8.651, 29.953, 19.96], [-6.95, 28.98, 22.529], [-5.126, 26.063, 22.529], [-3.303, 23.146, 22.529], [-10.231, 28.98, 22.529], [-8.408, 26.063, 22.529], [-6.585, 23.146, 22.529], [-4.762, 20.229, 22.529], [-11.69, 26.063, 22.529], [-9.867, 23.146, 22.529], [-8.044, 20.229, 22.529], [-1.845, 26.063, 22.529], [-8.773, 31.898, 22.529]]}, "structure_relaxed_by_DFT": {"cell_angstrom": [[4.376, 8.751, 0.0], [-8.751, 8.751, 0.0], [0.0, 0.0, 28.029]], "elements": ["Co", "Co", "Co", "Co", "Co", "Co", "Si", "Si", "Si", "Si", "Si", "Si", "Si", "Si", "Si", "Si", "Si", "Si", "Co", "Co", "Co", "Co", "Co", "Co", "Co", "Co", "Co", "Co", "Co", "Co", "Si", "Si", "Si", "Si", "Si", "Si", "Si", "Si", "Si", "Si", "Si", "Si", "Co", "Co", "Co", "Co", "Co", "Co", "Co", "Co", "Co", "Co", "Co", "Co", "Si", "Si", "Si", "Si", "Si", "Si", "Si", "Si", "Si", "Si", "Si", "Si", "Co", "Co", "Co", "Co", "Co", "Co", "Co", "Co", "Co", "Co", "Co", "Co", "Si", "Si", "Si", "Si", "Si", "Si", "Si", "Si", "Si", "Si", "Si", "Si", "Co", "Co", "Co", "Co", "Co", "Co", "Zr", "Zr", "Zr", "Zr", "Zr", "Zr", "Zr", "Zr", "Zr", "Zr", "Zr", "Zr", "Zr", "Zr", "Zr", "Zr", "Zr", "Zr", "Zr", "Zr", "Zr", "Zr", "Zr", "Zr", "Zr", "Zr", "Zr", "Zr", "Zr", "Zr", "Zr", "Zr", "Zr", "Zr", "Zr", "Zr", "Zr", "Zr", "Zr", "Zr", "Zr", "Zr", "Zr", "Zr", "Zr", "Zr", "Zr", "Zr"], "positions_angstrom": [[-0.494, 6.984, 5.547], [-0.494, 11.359, 5.547], [-4.87, 6.984, 5.547], [-4.87, 11.359, 5.547], [-4.87, 15.735, 5.547], [-0.494, 2.608, 5.547], [-2.69, 6.176, 5.5], [-2.69, 10.552, 5.5], [-2.69, 14.927, 5.5], [-7.066, 10.552, 5.5], [1.685, 6.176, 5.5], [1.685, 10.552, 5.5], [-0.43, 4.792, 6.126], [-0.43, 9.167, 6.126], [-0.43, 13.543, 6.126], [-4.805, 9.167, 6.126], [-4.805, 13.543, 6.126], [3.946, 9.167, 6.126], [-2.654, 8.328, 6.346], [-2.654, 12.703, 6.346], [-7.03, 8.328, 6.346], [1.721, 3.952, 6.346], [1.721, 8.328, 6.346], [-2.654, 3.952, 6.346], [-1.749, 6.091, 7.622], [-1.749, 10.467, 7.622], [-1.749, 14.842, 7.622], [-6.125, 10.467, 7.622], [2.627, 6.091, 7.622], [2.627, 10.467, 7.622], [-3.975, 6.967, 7.635], [-3.975, 11.342, 7.635], [-3.975, 15.718, 7.635], [0.401, 2.591, 7.635], [0.401, 6.967, 7.635], [0.401, 11.342, 7.635], [-1.778, 8.342, 8.458], [-1.778, 12.717, 8.458], [-6.154, 8.342, 8.458], [-6.154, 12.717, 8.458], [2.598, 8.342, 8.458], [-1.778, 3.966, 8.458], [-3.92, 4.831, 8.503], [-3.92, 9.207, 8.503], [-3.92, 13.583, 8.503], [-8.296, 9.207, 8.503], [0.456, 4.831, 8.503], [0.456, 9.207, 8.503], [-0.457, 7.014, 9.781], [-0.466, 11.412, 9.79], [-4.841, 6.996, 9.79], [-4.837, 11.396, 9.786], [-4.834, 15.792, 9.789], [-0.456, 2.626, 9.793], [-2.596, 6.125, 9.84], [-2.626, 10.544, 9.827], [-2.617, 14.891, 9.882], [-6.973, 10.504, 9.856], [1.759, 6.168, 9.823], [1.761, 10.519, 9.861], [-0.394, 4.774, 10.637], [-0.432, 9.162, 10.602], [-4.778, 4.755, 10.694], [-4.776, 9.154, 10.643], [-4.798, 13.544, 10.617], [-0.393, 0.383, 10.698], [-2.631, 8.286, 10.652], [-2.666, 12.674, 10.707], [-7.013, 8.27, 10.713], [1.75, 3.914, 10.671], [1.716, 8.303, 10.698], [-2.636, 3.894, 10.695], [-1.696, 6.077, 11.965], [-1.734, 10.48, 11.904], [-6.083, 6.054, 12.033], [-6.057, 10.462, 11.992], [2.658, 6.125, 11.905], [-1.711, 1.696, 11.986], [-3.927, 6.914, 11.957], [-3.946, 11.353, 12.171], [-4.007, 15.816, 12.254], [0.457, 2.561, 12.024], [0.429, 6.985, 12.12], [0.346, 11.426, 12.191], [-1.724, 8.213, 12.823], [-1.872, 12.65, 12.923], [-6.029, 8.226, 12.809], [-6.064, 12.636, 12.82], [2.508, 8.329, 12.931], [-1.63, 3.856, 12.786], [-3.778, 4.821, 12.947], [-3.842, 9.168, 12.814], [-3.957, 13.638, 12.797], [-8.169, 9.232, 12.957], [0.531, 4.825, 12.807], [0.377, 9.246, 12.772], [-8.203, 24.778, 14.63], [-5.804, 22.835, 14.949], [-3.612, 20.652, 14.765], [-10.04, 27.217, 14.95], [-9.215, 21.849, 15.148], [-7.091, 19.647, 14.656], [-4.836, 17.694, 15.192], [-11.514, 24.184, 14.871], [-6.252, 27.717, 14.649], [-4.017, 25.475, 14.936], [-1.75, 23.462, 14.577], [-8.443, 29.986, 15.024], [-7.937, 27.976, 17.324], [-6.109, 25.432, 17.242], [-3.773, 23.044, 17.273], [-10.643, 29.187, 17.357], [-9.377, 25.057, 17.358], [-7.427, 22.564, 17.485], [-5.321, 20.181, 17.296], [-11.972, 26.217, 17.489], [-10.897, 22.22, 17.44], [-8.913, 19.488, 17.262], [-2.296, 25.941, 17.492], [-9.202, 32.145, 17.327], [-6.831, 27.033, 19.934], [-5.008, 24.116, 19.934], [-3.185, 21.199, 19.934], [-10.113, 27.033, 19.934], [-8.29, 24.116, 19.934], [-6.467, 21.199, 19.934], [-4.644, 18.282, 19.934], [-11.572, 24.116, 19.934], [-5.373, 29.95, 19.934], [-3.55, 27.033, 19.934], [-1.726, 24.116, 19.934], [-8.655, 29.95, 19.934], [-6.953, 28.978, 22.503], [-5.13, 26.061, 22.503], [-3.307, 23.144, 22.503], [-10.235, 28.978, 22.503], [-8.412, 26.061, 22.503], [-6.588, 23.144, 22.503], [-4.765, 20.227, 22.503], [-11.693, 26.061, 22.503], [-9.87, 23.144, 22.503], [-8.047, 20.227, 22.503], [-1.848, 26.061, 22.503], [-8.776, 31.895, 22.503]]}, "work_of_adhesion_is_capped": "The calculated work to part is larger than the metal's own work of cohesion, so the work of adhesion is the latter. The work to part is the interface's, and a margin of under about 0.1 J/m² doesn't settle which would break first.", "notes_on_the_results": {"known_limit": "The work to part is the strained film's, while the metal's surface energy is the unstrained one. The contact angle, the cap on the work of adhesion and any interface energy therefore mix the two, and may be biased where the strain changes the film's area by over 5%, as it does in this cell. The size of that bias wasn't calculated. ", "warnings": ["The first layer's atoms have moved sideways against one another by 1.0 Å in rms, so that layer has turned or rearranged under the rest of the film, and the results are for that structure. In PET-MAD this placing takes 3.82 J/m² to part, against a median of 3.74 for all 16.", "By PET-MAD's energies of known phases, these two would react, by 0.43 eV an atom. This is their contact before any new phase has grown."]}, "run_times": ["search of a film's placings with PET-MAD (144 atoms): 88 s on 16 vCPUs (Intel Xeon).", "r²SCAN+rVV10 relaxation of a slab, 6 runs (48 to 144 atoms): 54 to 1,250 s each on 16 vCPUs (AMD EPYC, Intel Xeon)."]}